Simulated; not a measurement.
{"material": "rutile TiO₂ with 1 Y for Ti and 1 Cl for O in 16 formula units, in the lowest arrangement found, stress-free", "wanted": "its energy against competing phases", "series": ["rutile TiO₂ with 1 M for Ti and 1 Cl for O in 16 formula units, in the lowest arrangement found, stress-free: M changes", "rutile TiO₂ with 1 Y for Ti in 16 formula units, made neutral, in the lowest arrangement found, stress-free: what makes it neutral changes", "rutile TiO₂ with n times 1 Y for Ti and 1 Cl for O, in the lowest arrangement found, stress-free: the share changes"], "method": "Plane-wave PAW DFT in VASP 6.6.1 (a patched build, r10 and r13), at 0 K and without spin, in a neutral periodic cell, Ti₁₅YO₃₁Cl. It has a cutoff of 600 eV, mostly the GW potentials, a correction for Pulay stress, and 8 k-points, moved a quarter of a step off Γ. The learned potential PET-MAD relaxed all 8 distinct arrangements of the added and missing atoms. It then searched for distortions from 178 shaken starts, and PBEsol relaxed its lowest 5 minima and went on from the lowest. The arrangements had two searches, of which the second and longer favoured symmetric ones, and replaced the first only if PBEsol put it 3 meV per formula unit lower. Each functional relaxed the atoms and the lattice itself, and went on downhill wherever a vibration at Γ was unstable, alone or with a strain, whose stiffness was taken from the learned potential. So only distortions with this cell's period were tried. PBEsol had put another form of the rutile cell, with 0.7% less volume, within 1 meV per formula unit of its own, so r²SCAN+rVV10 and the LDA then relaxed it too. Since the functionals then had different forms of the rutile cell, PBEsol relaxed another functional's form too. That gave no minimum of this phase over 0.5 meV per formula unit below the one that each functional already had, which may be such a form itself. Each functional's values are for the lowest minimum of this phase that it reached, to within 0.5 meV per formula unit, and any force constants that it takes from PBEsol are for PBEsol's own relaxation of that form or of its start. Each other phase has its own search and relaxations, in a cell and on a k-mesh of its own. The α-PbO₂-type cell had no test of its vibrations in DFT. HSE06's energies are for the r²SCAN+rVV10 structures, as PBEsol's on a fine k-mesh plus the hybrid's change from it on a coarse one. For the rutile cell it has the lower of two: on the form that r²SCAN+rVV10 kept, and on that functional's relaxation of the one that PBEsol had chosen.", "definitions": "A formula unit is that of the undoped host, TiO₂, with its share of any added or missing atoms. Energies have no zero-point or thermal part, and no surfaces. A cell's framework is the bonds of the cations on Ti's sites, up to 1.3 times each one's mean length. The cell counts as its phase while it keeps most of the ideal framework's bonds, gains few others, and keeps roughly its shape, so it may be tilted, distorted, or rebuilt around a dopant. Coordinations are Hoppe's effective ones.", "known_errors": ["Against measurements, where the first method is judged by marks that were set beforehand.", "The enthalpy from undoped rutile to anatase, brookite and α-PbO₂-type TiO₂, in r²SCAN+rVV10, PBEsol, the LDA and HSE06: 3 changes are off by 169%, 287%, 240% and 305% of their mean size (mark 50%); the sign is right in 0, 0, 0 and 0 of 3 (mark 100%). That misses.", "Every method here puts undoped anatase, brookite and α-PbO₂-type TiO₂ below rutile, though all three are measured to lie above it.", "In four cases, finer k-meshes moved these energies by up to 1.5 meV per formula unit (6% of that difference), and HSE06's by up to 4 meV (1% of that one).", "A doped cell is one arrangement, and not an average over them. So the arrangement, and the cell's shape, can decide the sign of a change, and of a trend with the share.", "The learned potential slightly favours polar forms. Of the first 135 cells that were searched again from another seed, two ended lower, by 1 and 4 meV per formula unit. "], "doubts": ["Some of these results are doubtful; see the notes after them."], "the anatase phase's energy over the rutile one's, in meV per formula unit": {"r²SCAN+rVV10": 39.6, "PBEsol": -19.0, "LDA": 6.3, "HSE06": -39.5, "methods_agree_on_the_sign": "no"}, "the α-PbO₂-type phase's energy over the rutile one's, in meV per formula unit": {"r²SCAN+rVV10": -22.5, "PBEsol": -17.3, "LDA": -26.9, "HSE06": 2.2, "methods_agree_on_the_sign": "no"}, "changes": {"from": "rutile TiO₂, stress-free", "the anatase phase's energy over the rutile one's, in meV per formula unit": {"r²SCAN+rVV10": 43.9, "PBEsol": 43.8, "LDA": 40.9, "HSE06": 51.8, "methods_agree_on_the_sign": "yes"}, "the α-PbO₂-type phase's energy over the rutile one's, in meV per formula unit": {"r²SCAN+rVV10": 4.1, "PBEsol": 5.1, "LDA": 1.6, "HSE06": 8.4, "methods_agree_on_the_sign": "yes"}}, "each_phase_in_r²SCAN+rVV10": {"rutile": {"space_group": "Cm", "a_b_c_A": [4.677, 4.641, 3.003], "volume_per_formula_unit_A3": 32.56, "mean_bond_A_and_coordination": {"Ti": [1.942, 5.5], "Y": [2.217, 6.0]}, "framework's_bonds": {"ideal": 96, "lost": 0, "new": 0}, "largest_shift_from_an_ideal_site_A": 0.42, "HSE06_gap_eV": 3.47}, "anatase": {"space_group": "Pm", "a_b_c_A": [3.835, 3.803, 9.727], "volume_per_formula_unit_A3": 35.46, "mean_bond_A_and_coordination": {"Ti": [1.944, 5.6], "Y": [2.187, 5.9]}, "framework's_bonds": {"ideal": 96, "lost": 1, "new": 0}, "largest_shift_from_an_ideal_site_A": 0.98, "HSE06_gap_eV": 3.75}, "α-PbO₂-type": {"space_group": "P1", "a_b_c_A": [4.656, 5.563, 4.935], "volume_per_formula_unit_A3": 31.92, "mean_bond_A_and_coordination": {"Ti": [1.929, 5.1], "Y": [2.25, 6.0]}, "framework's_bonds": {"ideal": 96, "lost": 2, "new": 3}, "largest_shift_from_an_ideal_site_A": 0.71, "HSE06_gap_eV": 4.24}}, "notes_on_the_results": {"doubts": ["The rutile cell ends in another form in PBEsol than in r²SCAN+rVV10 and the LDA, so their values are for different structures, in which some distances differ by about 0.8 Å or more, even at one volume.", "The α-PbO₂-type cell is partly rebuilt, since its framework has 3 bonds that the ideal phase lacks.", "HSE06's energy for the rutile cell isn't for the form that r²SCAN+rVV10 kept, but for another of that functional's relaxed forms, which HSE06 puts 5 meV per formula unit lower."]}, "run_times": ["a search with the learned potential PET-MAD, 3 runs (48 atoms): 293 to 367 s each on 16 vCPUs (AMD EPYC, Intel Xeon).", "a search with the learned potential PET-MAD, 3 runs (48 atoms): 396 to 519 s each on 32 vCPUs (AMD EPYC, Intel Xeon).", "PBEsol relaxation in VASP, 23 runs (48 atoms): 133 to 1,333 s each on 32 vCPUs (AMD EPYC, Intel Xeon).", "PBEsol forces on displaced atoms in VASP, 45 runs (48 atoms): 1,142 to 4,315 s each on 32 vCPUs (AMD EPYC, Intel Xeon).", "r²SCAN+rVV10 relaxation in VASP, 10 runs (48 atoms): 518 to 2,041 s each on 32 vCPUs (AMD EPYC, Intel Xeon).", "PBEsol permittivity and Born charges by perturbation theory in VASP, 4 runs (48 atoms): 1,274 to 3,745 s each on 32 vCPUs (AMD EPYC).", "r²SCAN+rVV10 forces on displaced atoms in VASP, 16 runs (48 atoms): 974 to 1,956 s each on 32 vCPUs (AMD EPYC, Intel Xeon).", "LDA relaxation in VASP, 7 runs (48 atoms): 82 to 1,974 s each on 32 vCPUs (AMD EPYC, Intel Xeon).", "LDA forces on displaced atoms in VASP, 11 runs (48 atoms): 354 to 3,168 s each on 32 vCPUs (AMD EPYC, Intel Xeon).", "r²SCAN+rVV10 relaxation under constant forces in VASP, 4 runs (48 atoms): 2,263 to 4,124 s each on 32 vCPUs (Intel Xeon).", "r²SCAN+rVV10 levels on a fine mesh in VASP (48 atoms): 1,047 s on 32 vCPUs (Intel Xeon).", "PBEsol relaxation under constant forces in VASP, 4 runs (48 atoms): 299 to 1,331 s each on 32 vCPUs (AMD EPYC).", "PBEsol levels on a fine mesh in VASP, 5 runs (48 atoms): 631 to 1,568 s each on 32 vCPUs (AMD EPYC, Intel Xeon).", "LDA permittivity and Born charges by perturbation theory in VASP (48 atoms): 2,322 s on 32 vCPUs (AMD EPYC).", "LDA relaxation under constant forces in VASP, 4 runs (48 atoms): 1,001 to 1,761 s each on 32 vCPUs (AMD EPYC, Intel Xeon).", "LDA levels on a fine mesh in VASP (48 atoms): 946 s on 32 vCPUs (AMD EPYC).", "HSE06 single point in VASP, 4 runs (48 atoms): 1,531 to 1,908 s each on 32 vCPUs (AMD EPYC, Intel Xeon).", "dielectric-dependent hybrid single point in VASP (48 atoms): 1,855 s on 32 vCPUs (AMD EPYC)."]}